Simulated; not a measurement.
{"formula": "Zn2PN3", "space_group": "Cmc2_1", "property": "relaxed structure and ground state", "method": {"name": "rev-vdW-DF2", "program": "VASP 6.6.1", "in_general": "The crystal is relaxed with density functional theory in VASP, a plane-wave PAW code, using rev-vdW-DF2, a nonlocal van der Waals functional, with spin. DFT starts from a learned potential's guess (PET-MAD or PET-OMat) where that lies near the starting structure, and from the starting structure too where the guess goes far. A few collinear magnetic orders are tried wherever a moment survives, and the relaxation keeps the starting symmetry unless such an order lowers it. All this is at 0 K, for perfectly ordered crystals, without zero-point energy, spin–orbit coupling or a Hubbard U. VASP gives the energies, forces and stresses, and our own optimiser moves the atoms and the cell, with the stress corrected for the finite cutoff."}, "values": {"volume_Å3_per_atom": 10.58, "density_g_per_cm3": 5.33, "formation_energy_eV_per_atom": -0.475, "band_gap_eV": 2.61, "least_direct_gap_eV": 3.31, "magnetic_order": "none"}, "structure": {"cell": {"a": 9.352, "b": 5.467, "c": 4.969}, "sites": [["Zn", "8b", 0.1647, 0.1589, 0], ["P", "4a", 0, 0.3402, 0.4856], ["N", "4a", 0, 0.3801, 0.8321], ["N", "8b", 0.145, 0.1957, 0.4022]], "relaxed_in": "rev-vdW-DF2", "starting_structure": "a calculated one from the Materials Project", "before_relaxation": {"space_group": "Cmc2_1", "cell": {"a": 9.332, "b": 5.45, "c": 4.93}, "sites": [["Zn", "8b", 0.1648, 0.1592, 0], ["P", "4a", 0, 0.3404, 0.4871], ["N", "4a", 0, 0.3821, 0.8326], ["N", "8b", 0.1441, 0.1962, 0.4048]]}}, "notes_on_the_results": {"notes": ["Relaxed Zn₂PN₃: space group Cmc2_1, 12 atoms in the primitive cell, 10.58 Å³ per atom, 5.33 g/cm³", "Neighbours: Zn has 4 N (2 at 2.01, 1 at 2.02 and 1 at 2.13 Å) [ZnN₄ tetrahedron, angles 105 to 114°]. P has 4 N (2 at 1.62, 1 at 1.71 and 1 at 1.74 Å). N1 has 2 P at 1.71 and 1.74 Å (124° apart) and 2 Zn at 2.13 Å. N2 has 1 P at 1.62 Å and 3 Zn (2 at 2.01 and 1 at 2.02 Å). The shortest Zn–Zn distance is 3.03 Å.", "Formation energy: −0.475 eV per atom, from hcp Zn (space group P6_3/mmc), black P (space group Cmce; measured enthalpies usually start from red P or else from white P, which lies higher) and N₂ molecules.", "Magnetism: no moments survive from a start with parallel spins.", "Band gap (rev-vdW-DF2): 2.61 eV, indirect, from a point near k = (1, 0.32, 0) to Γ. The least direct gap is 3.31 eV, at Γ. Here k is in the reciprocal axes of the conventional cell."]}, "run_times": {"this_calculation": ["VASP, rev-vdW-DF2 single point, 2 runs (12 atoms): 36 s (48 k-points, spin-polarised, light settings) and 69 s (144 k-points) on 16 vCPUs (AMD EPYC).", "The learned potential PET-OMat, finite-difference Hessian to precondition DFT's relaxation (12 atoms): 14 s on 4 vCPUs (AMD EPYC).", "VASP, rev-vdW-DF2 relaxation (12 atoms, 48 k-points, 3 steps): 83 s on 16 vCPUs (Intel Xeon).", "VASP, rev-vdW-DF2 single point with band energies (12 atoms, 72 k-points, bands at 135 k-points): 1.8 min on 16 vCPUs (AMD EPYC).", "Together these used 80 vCPU-minutes."]}}